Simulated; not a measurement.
{"material": "amorphous Zr₀.₉Si₀.₁O₁.₂₂N₀.₅₂ on monolayer MoS₂", "family": "amorphous insulators on monolayer channels", "design": {"channel": "MoS2", "host": "Zr", "guest": "Si", "share": 0.1, "nitrogen": 0.3}, "what": "one periodic stack of amorphous Zr₀.₉Si₀.₁O₁.₂₂N₀.₅₂ and monolayer MoS₂, with two interfaces", "formula": "Mo12Zr36H8N22O51S24Si4", "method": "A stack is periodic, with one perfect trigonal prismatic sheet of 12 formula units between the two faces of a film of the insulator. The film was melted and quenched alone by the learned potential PET-MAD, with every mass set to 25 u, and four hydrogens on each face, which extra anions balance (two H₂O in an oxide). Restraints kept it within 21 Å, the anions apart, and each hydrogen on an anion near its face. That potential, with D3's dispersion, laid the sheet on the film and set the stack's height. Then r²SCAN+rVV10 relaxed its atoms for up to about eight steps at Γ, and r²SCAN at one other k-point lined up the sheet and the film's middle by the potentials at their atoms. The insulator's edges are medians over 6 cells of the glass alone, which PET-MAD quenched and r²SCAN relaxed. They are from PBE0 with 1/ε∞ of exact exchange, in one snapshot of PET-MAD's zero-point and 300 K vibrations. The sheet is cut from the 2H crystal, as r²SCAN+rVV10 relaxes that. Its edges are the free sheet's in HSE06, each moved as spin–orbit coupling moves r²SCAN's. The code is our DFT code, but for the crystal, the spin–orbit shifts and the glass's ε∞, which are VASP's.", "check_against_measurements": {"summary": "This method failed its check, against 20 barriers for holes by photoemission on MoS₂ and WS₂ of one or more layers. A change of insulator was 1.31 eV off (root mean square), where 0.5 was allowed and predicting no change gives 1.28. The values were 1.0 eV off, and the worst, one each of TiO₂ and ZnO, 2.5 eV. Three changes of channel on silica were 0.95 eV off, against 0.57. Six conduction edges by internal photoemission were from 0.4 eV too low to 1.4 eV too high. These figures are from before hydrogen was tethered to the anions in the melt. The channel's gap, which the barrier for electrons subtracts, is unchecked, as are the density, the permittivity and the bonds.", "properties": {}}, "caveats": ["The barriers rest on the dipoles of the film's faces, which the potential and the assumed amount of hydrogen set, and the standard errors leave that out. The potential feels no long-range field, and nothing keeps a film unpolarised. So a stack's barriers are for the film's middle, between faces whose own can differ by 2 eV. An insulator that is grown on a sheet may meet it quite differently, and its screening of the sheet's gap isn't included.", "A stack has a gap if r²SCAN gives it over 0.3 eV at its one k-point. The others are averaged in, and the mean is unsound if they are the majority.", "By our own rule, a cell is partly crystallised if its cations' strongest Bragg peak is over half a perfect crystal's. Glassy ones have 0.15 to 0.4 of it, and some lie between.", "The hybrid's gaps of these glasses can miss those of real films by about 2 eV either way. Silica's is 9.9 eV against a measured 8.9 (Afanas'ev and Stesmans, 2000).", "The quick quench leaves defects in some films, such as molecules of water, or silicon with under four anions."], "against_photoemission": "This very pair wasn't compared. In the check's ZrO₂ on monolayer MoS₂, the barrier for holes is 1.51 eV below one group's measured value. In the check's ZrO₂ on multilayer MoS₂, the barrier for holes is 0.23 eV above one group's measured value. Those two groups' measurements conflict by about 1.7 eV, once the calculated change with thickness is allowed for. Nitrogen moves the valence edge, and this design may miss by another amount.", "this_stack": {"electron_barrier_ev": 1.47, "hole_barrier_ev": 0.503, "r2scan_gap_at_one_k_point_ev": 1.392}, "mean_of_all_stacks": {"electron_barrier_ev": 1.735, "hole_barrier_ev": 0.237, "percent_with_a_gap": 100.0}, "partly_crystallised": false, "strongest_bragg_peak_of_the_cations": 0.276, "closest_pair_across_without_hydrogen": {"atoms": "S–O", "angstrom": 2.76}, "hydrogens_on_no_anion": 0, "oxygens_with_two_or_more_hydrogens": 0, "silicons_with_under_four_anions": 0, "quench_ps": 14.1, "structure_from_learned_potential": {"lattice_angstrom": [[11.0, 0.0, 0.0], [-5.5, 9.526, 0.0], [0.0, 0.0, 24.684]], "sites_fractional": [["Mo", 0.1498, 0.6784, 0.0575], ["S", 0.816, 0.3448, 0.994], ["S", 0.815, 0.3467, 0.1192], ["Mo", 0.3172, 0.0124, 0.0581], ["S", 0.9843, 0.6786, 0.9938], ["S", 0.9822, 0.6786, 0.1199], ["Mo", 0.1501, 0.1788, 0.0575], ["S", 0.8165, 0.8457, 0.9939], ["S", 0.8189, 0.847, 0.1184], ["Mo", 0.3151, 0.5112, 0.057], ["S", 0.9842, 0.1795, 0.994], ["S", 0.9825, 0.1788, 0.1201], ["Mo", 0.4821, 0.8451, 0.0572], ["S", 0.1491, 0.512, 0.9944], ["S", 0.149, 0.5116, 0.1203], ["Mo", 0.4817, 0.3445, 0.0568], ["S", 0.1532, 0.0139, 0.9948], ["S", 0.1493, 0.0118, 0.121], ["Mo", 0.6484, 0.6788, 0.0563], ["S", 0.3156, 0.3449, 0.9941], ["S", 0.3166, 0.3457, 0.1202], ["Mo", 0.8172, 0.0133, 0.0566], ["S", 0.4811, 0.6784, 0.9938], ["S", 0.4818, 0.6782, 0.1196], ["Mo", 0.649, 0.1787, 0.0571], ["S", 0.3159, 0.8458, 0.9947], ["S", 0.3162, 0.845, 0.1207], ["Mo", 0.8158, 0.5123, 0.0564], ["S", 0.4822, 0.1777, 0.9945], ["S", 0.484, 0.1802, 0.1205], ["Mo", 0.985, 0.8461, 0.0566], ["S", 0.6483, 0.5111, 0.9935], ["S", 0.6476, 0.5133, 0.1187], ["Mo", 0.9829, 0.3453, 0.0571], ["S", 0.6491, 0.0122, 0.9941], ["S", 0.6505, 0.0125, 0.1201], ["O", 0.6521, 0.181, 0.6156], ["Zr", 0.4092, 0.7011, 0.3053], ["O", 0.6835, 0.9348, 0.5801], ["Zr", 0.1665, 0.7695, 0.3146], ["O", 0.6025, 0.4191, 0.5493], ["O", 0.5511, 0.5449, 0.6331], ["O", 0.2274, 0.1249, 0.4943], ["O", 0.737, 0.5039, 0.2298], ["O", 0.7236, 0.4221, 0.4371], ["N", 0.0947, 0.1803, 0.6849], ["O", 0.1296, 0.2852, 0.4496], ["Zr", 0.066, 0.0083, 0.6456], ["Zr", 0.9905, 0.0103, 0.82], ["N", 0.9331, 0.7548, 0.4472], ["N", 0.0306, 0.0994, 0.5759], ["O", 0.0792, 0.3507, 0.3461], ["Zr", 0.3946, 0.317, 0.5265], ["O", 0.549, 0.1695, 0.3916], ["Zr", 0.3079, 0.9829, 0.5087], ["O", 0.6838, 0.6049, 0.7429], ["N", 0.464, 0.4232, 0.4568], ["Zr", 0.537, 0.0333, 0.3274], ["O", 0.5583, 0.178, 0.2745], ["N", 0.3676, 0.8457, 0.3437], ["O", 0.9546, 0.1863, 0.837], ["Zr", 0.609, 0.9833, 0.6544], ["Zr", 0.763, 0.8135, 0.731], ["N", 0.7896, 0.9444, 0.7915], ["O", 0.9783, 0.8638, 0.7574], ["O", 0.2166, 0.9913, 0.7084], ["Zr", 0.683, 0.7579, 0.6019], ["N", 0.8554, 0.7438, 0.5644], ["Zr", 0.9952, 0.9374, 0.5267], ["O", 0.5842, 0.0831, 0.7978], ["O", 0.1952, 0.9464, 0.2805], ["O", 0.5756, 0.9103, 0.2688], ["O", 0.179, 0.1666, 0.8001], ["Si", 0.6913, 0.858, 0.2665], ["O", 0.4764, 0.1684, 0.5242], ["N", 0.7719, 0.1096, 0.7001], ["Zr", 0.9533, 0.2138, 0.5067], ["O", 0.9378, 0.7416, 0.3187], ["O", 0.2975, 0.4666, 0.6752], ["O", 0.1409, 0.6366, 0.5875], ["N", 0.2144, 0.6453, 0.2682], ["Zr", 0.0762, 0.5088, 0.7478], ["N", 0.984, 0.0195, 0.3633], ["N", 0.033, 0.4393, 0.6726], ["O", 0.6765, 0.7553, 0.2165], ["O", 0.167, 0.9336, 0.5677], ["N", 0.4093, 0.5061, 0.2568], ["Zr", 0.7835, 0.1305, 0.7818], ["O", 0.3597, 0.0744, 0.8131], ["Zr", 0.7344, 0.5889, 0.5], ["Zr", 0.6263, 0.5878, 0.2641], ["O", 0.6094, 0.8376, 0.4262], ["Zr", 0.65, 0.9391, 0.4994], ["O", 0.6344, 0.2836, 0.7175], ["Zr", 0.9589, 0.6321, 0.6012], ["Zr", 0.0409, 0.9848, 0.2869], ["N", 0.7259, 0.1519, 0.4878], ["O", 0.2987, 0.5861, 0.4709], ["Zr", 0.4338, 0.1118, 0.7382], ["O", 0.0257, 0.7759, 0.6644], ["O", 0.4146, 0.2985, 0.7178], ["Zr", 0.7079, 0.291, 0.5482], ["Zr", 0.8177, 0.3091, 0.6747], ["O", 0.858, 0.8789, 0.6566], ["N", 0.0767, 0.6485, 0.3912], ["O", 0.4393, 0.8882, 0.5229], ["O", 0.1188, 0.7148, 0.7539], ["N", 0.8699, 0.9918, 0.476], ["O", 0.6897, 0.6383, 0.4145], ["Zr", 0.1574, 0.1347, 0.4165], ["N", 0.3152, 0.2429, 0.3624], ["N", 0.8668, 0.2774, 0.2399], ["O", 0.7482, 0.1179, 0.3537], ["O", 0.9587, 0.3702, 0.449], ["Zr", 0.1461, 0.4914, 0.4104], ["Zr", 0.2959, 0.6817, 0.5411], ["O", 0.6115, 0.8023, 0.679], ["Zr", 0.6157, 0.4489, 0.6937], ["Zr", 0.7325, 0.3589, 0.274], ["O", 0.6398, 0.4607, 0.3298], ["O", 0.4498, 0.9712, 0.6928], ["O", 0.4337, 0.6784, 0.5981], ["Zr", 0.2378, 0.3072, 0.74], ["O", 0.1782, 0.7553, 0.4913], ["O", 0.8456, 0.4109, 0.344], ["O", 0.8494, 0.9885, 0.2634], ["Si", 0.3914, 0.5209, 0.6214], ["Zr", 0.7657, 0.264, 0.4145], ["O", 0.9981, 0.9193, 0.8855], ["N", 0.3457, 0.5494, 0.3675], ["O", 0.8571, 0.507, 0.5346], ["Zr", 0.8109, 0.8613, 0.4059], ["Zr", 0.0948, 0.3137, 0.6233], ["N", 0.2914, 0.4007, 0.5734], ["Zr", 0.2622, 0.3582, 0.3126], ["Zr", 0.4839, 0.6153, 0.4329], ["Si", 0.0925, 0.8301, 0.7252], ["N", 0.6482, 0.7461, 0.3203], ["Zr", 0.8531, 0.5953, 0.3771], ["Zr", 0.5172, 0.338, 0.3924], ["O", 0.1929, 0.4405, 0.7805], ["N", 0.1084, 0.1922, 0.2698], ["O", 0.7902, 0.484, 0.6463], ["Si", 0.0974, 0.7722, 0.439], ["Zr", 0.9346, 0.1843, 0.3047], ["O", 0.616, 0.6982, 0.516], ["O", 0.2047, 0.9434, 0.4282], ["N", 0.9208, 0.2946, 0.5746], ["O", 0.8822, 0.35, 0.7641], ["H", 0.8124, 0.2038, 0.2107], ["H", 0.1808, 0.6046, 0.2305], ["H", 0.9539, 0.3519, 0.2199], ["H", 0.3718, 0.484, 0.2179], ["H", 0.9405, 0.8495, 0.9116], ["H", 0.0369, 0.2789, 0.8376], ["H", 0.5262, 0.0663, 0.8295], ["H", 0.2907, 0.1035, 0.8199]]}, "structure_after_r2scan": {"lattice_angstrom": [[11.0, 0.0, 0.0], [-5.5, 9.526, 0.0], [0.0, 0.0, 24.684]], "sites_fractional": [["Mo", 0.1407, 0.6962, 0.0571], ["S", 0.8069, 0.3628, 0.9936], ["S", 0.8066, 0.3637, 0.1197], ["Mo", 0.3079, 0.0298, 0.0576], ["S", 0.9744, 0.6956, 0.9934], ["S", 0.9736, 0.6969, 0.12], ["Mo", 0.141, 0.1961, 0.057], ["S", 0.8074, 0.8632, 0.9928], ["S", 0.81, 0.8648, 0.1182], ["Mo", 0.3072, 0.5295, 0.0568], ["S", 0.9753, 0.1971, 0.9932], ["S", 0.9737, 0.1954, 0.1198], ["Mo", 0.4737, 0.8626, 0.0571], ["S", 0.1405, 0.5295, 0.9937], ["S", 0.1404, 0.5291, 0.1204], ["Mo", 0.4739, 0.3629, 0.0567], ["S", 0.1436, 0.0313, 0.9938], ["S", 0.14, 0.0289, 0.1206], ["Mo", 0.6405, 0.697, 0.0563], ["S", 0.3072, 0.3627, 0.9936], ["S", 0.3076, 0.3629, 0.1202], ["Mo", 0.8079, 0.0303, 0.056], ["S", 0.4731, 0.6964, 0.9934], ["S", 0.4738, 0.6959, 0.12], ["Mo", 0.6403, 0.1961, 0.0569], ["S", 0.3072, 0.8631, 0.994], ["S", 0.3073, 0.8624, 0.1207], ["Mo", 0.8068, 0.5301, 0.0568], ["S", 0.4736, 0.1956, 0.9937], ["S", 0.4747, 0.1971, 0.1206], ["Mo", 0.9754, 0.8638, 0.0559], ["S", 0.6403, 0.5296, 0.9932], ["S", 0.6394, 0.5309, 0.1193], ["Mo", 0.9738, 0.3627, 0.0568], ["S", 0.6397, 0.0294, 0.9934], ["S", 0.6417, 0.0295, 0.1201], ["O", 0.6583, 0.1775, 0.6189], ["Zr", 0.4285, 0.7054, 0.3153], ["O", 0.6751, 0.9266, 0.5781], ["Zr", 0.1818, 0.7713, 0.3197], ["O", 0.6096, 0.4091, 0.5521], ["O", 0.5508, 0.5395, 0.6325], ["O", 0.2372, 0.1231, 0.4926], ["O", 0.7482, 0.509, 0.2275], ["O", 0.7295, 0.4198, 0.4366], ["N", 0.0988, 0.1687, 0.6789], ["O", 0.1264, 0.27, 0.4477], ["Zr", 0.0637, 0.9935, 0.6395], ["Zr", 0.991, 0.0014, 0.8212], ["N", 0.928, 0.7456, 0.4457], ["N", 0.0206, 0.0891, 0.5689], ["O", 0.0882, 0.352, 0.3434], ["Zr", 0.4003, 0.3049, 0.5311], ["O", 0.5536, 0.1763, 0.3875], ["Zr", 0.3036, 0.9778, 0.5113], ["O", 0.6861, 0.604, 0.7406], ["N", 0.4743, 0.4167, 0.4623], ["Zr", 0.5431, 0.0399, 0.3247], ["O", 0.5747, 0.1849, 0.2694], ["N", 0.3808, 0.8499, 0.3484], ["O", 0.962, 0.1822, 0.8358], ["Zr", 0.6116, 0.98, 0.6546], ["Zr", 0.7641, 0.8117, 0.7297], ["N", 0.791, 0.9378, 0.7928], ["O", 0.9779, 0.8577, 0.7577], ["O", 0.218, 0.9849, 0.7078], ["Zr", 0.6783, 0.7518, 0.6012], ["N", 0.8504, 0.7356, 0.5628], ["Zr", 0.9819, 0.9213, 0.5213], ["O", 0.5862, 0.0774, 0.7989], ["O", 0.2072, 0.9475, 0.2851], ["O", 0.5827, 0.9116, 0.2702], ["O", 0.1773, 0.1529, 0.7973], ["Si", 0.7011, 0.8641, 0.2637], ["O", 0.4734, 0.1534, 0.5322], ["N", 0.775, 0.1032, 0.7019], ["Zr", 0.9504, 0.1967, 0.5045], ["O", 0.9457, 0.7382, 0.3179], ["O", 0.2984, 0.4623, 0.6771], ["O", 0.1425, 0.6416, 0.5944], ["N", 0.2357, 0.6469, 0.2758], ["Zr", 0.0842, 0.5023, 0.7454], ["N", 0.9836, 0.0125, 0.3619], ["N", 0.0324, 0.4228, 0.6715], ["O", 0.6729, 0.7537, 0.2149], ["O", 0.1609, 0.9338, 0.5701], ["N", 0.4244, 0.5131, 0.2607], ["Zr", 0.7856, 0.124, 0.7838], ["O", 0.3624, 0.0715, 0.8134], ["Zr", 0.7283, 0.5722, 0.4995], ["Zr", 0.6425, 0.594, 0.2637], ["O", 0.597, 0.8191, 0.4245], ["Zr", 0.6425, 0.9296, 0.497], ["O", 0.6373, 0.2828, 0.7206], ["Zr", 0.9549, 0.6278, 0.6006], ["Zr", 0.0442, 0.9738, 0.2875], ["N", 0.7244, 0.144, 0.4868], ["O", 0.2849, 0.5716, 0.4755], ["Zr", 0.4357, 0.1071, 0.7383], ["O", 0.0204, 0.7741, 0.664], ["O", 0.4157, 0.2908, 0.7156], ["Zr", 0.7217, 0.2837, 0.5499], ["Zr", 0.8174, 0.3029, 0.6789], ["O", 0.8548, 0.8755, 0.6539], ["N", 0.0813, 0.6434, 0.3937], ["O", 0.4324, 0.877, 0.5206], ["O", 0.1177, 0.7073, 0.751], ["N", 0.8573, 0.9754, 0.4724], ["O", 0.6812, 0.6236, 0.4129], ["Zr", 0.1641, 0.1276, 0.4148], ["N", 0.3242, 0.2459, 0.3636], ["N", 0.8863, 0.284, 0.2413], ["O", 0.7499, 0.1137, 0.3529], ["O", 0.9589, 0.3585, 0.4465], ["Zr", 0.1461, 0.4827, 0.4104], ["Zr", 0.2869, 0.6772, 0.5438], ["O", 0.6093, 0.7958, 0.6777], ["Zr", 0.6172, 0.4449, 0.6931], ["Zr", 0.7479, 0.3637, 0.2714], ["O", 0.6526, 0.4653, 0.328], ["O", 0.4534, 0.9671, 0.6936], ["O", 0.4255, 0.6655, 0.5973], ["Zr", 0.2355, 0.2931, 0.7369], ["O", 0.1637, 0.7486, 0.4966], ["O", 0.8521, 0.4084, 0.3437], ["O", 0.8594, 0.9925, 0.2572], ["Si", 0.3891, 0.5115, 0.6224], ["Zr", 0.7661, 0.2583, 0.4134], ["O", 0.9952, 0.9059, 0.8874], ["N", 0.355, 0.5432, 0.3728], ["O", 0.8623, 0.5039, 0.5338], ["Zr", 0.798, 0.8455, 0.4006], ["Zr", 0.091, 0.3011, 0.6208], ["N", 0.2923, 0.3843, 0.5762], ["Zr", 0.2711, 0.3574, 0.3121], ["Zr", 0.4766, 0.6019, 0.4435], ["Si", 0.0919, 0.8255, 0.7243], ["N", 0.675, 0.7602, 0.3195], ["Zr", 0.8572, 0.5907, 0.3765], ["Zr", 0.5273, 0.3492, 0.3923], ["O", 0.1866, 0.4199, 0.7801], ["N", 0.1181, 0.1856, 0.2717], ["O", 0.794, 0.4788, 0.6473], ["Si", 0.0932, 0.7638, 0.441], ["Zr", 0.9443, 0.1776, 0.3061], ["O", 0.6094, 0.6884, 0.5165], ["O", 0.2002, 0.9338, 0.4288], ["N", 0.9215, 0.2909, 0.5697], ["O", 0.8886, 0.3472, 0.7639], ["H", 0.8388, 0.2132, 0.2107], ["H", 0.1968, 0.5889, 0.2414], ["H", 0.9786, 0.3591, 0.2245], ["H", 0.3902, 0.5114, 0.2219], ["H", 0.9277, 0.8205, 0.9049], ["H", 0.046, 0.2734, 0.8303], ["H", 0.5264, 0.0597, 0.8301], ["H", 0.2903, 0.0982, 0.8176]]}, "definitions": "The barrier for holes is the channel's valence edge less the insulator's, and that for electrons is the insulator's conduction edge less the channel's. By our own rule, the glass's valence edge passes over one filled level for every 20 anions, which in oxides usually puts it 0.2 to 0.7 eV under the highest, and with nitrogen can put it further. Its conduction edge passes over up to as many empty levels that are spread over fewer than ten atoms.", "run_times": ["r²SCAN and HSE06 on the channel in our DFT code, 2 runs (3 to 12 atoms): 8 to 30 s each on 16 vCPUs (AMD EPYC, Intel Xeon).", "melt, quench and vibrations of the glass with PET-MAD, 6 runs (104 atoms): 946 to 2,155 s each on 4 vCPUs (AMD EPYC, Intel Xeon).", "r²SCAN relaxation of the glass in our DFT code, 6 runs (104 atoms): 159 to 1,494 s each on 16 vCPUs (AMD EPYC, Intel Xeon).", "levels of the glass in our DFT code, once with HSE06 and twice with dielectric-dependent PBE0, 6 runs (104 atoms): 212 to 431 s each on 16 vCPUs (AMD EPYC).", "melt and quench of the film with PET-MAD, 16 runs (121 atoms): 1,319 to 2,194 s each on 4 vCPUs (AMD EPYC, Intel Xeon).", "relaxation of the sheet on the film with PET-MAD and D3, 16 runs (157 atoms): 412 to 979 s each on 4 vCPUs (AMD EPYC).", "r²SCAN+rVV10 relaxation of the stack in our DFT code, 16 runs (157 atoms): 68 to 267 s each on 16 vCPUs (AMD EPYC, Intel Xeon)."]}